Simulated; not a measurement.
{"material": "amorphous Al₀.₈Ta₀.₂O₁.₀₃N₀.₄₄ on 4H-SiC", "family": "amorphous insulators on GaN and silicon carbide", "design": {"channel": "4H-SiC", "host": "Al", "guest": "Ta", "share": 0.2, "nitrogen": 0.3}, "what": "one periodic stack of amorphous Al₀.₈Ta₀.₂O₁.₀₃N₀.₄₄ and 4H-SiC(0001), with two interfaces", "formula": "Al36Ta9C120H24N23O54Si120", "method": "Quenched from the melt with the learned potential PET-MAD, and partly relaxed in r²SCAN with the channel's inner planes held. The barriers use this stack's line-up, HSE06 edges for the channel, and dielectric-dependent PBE0 edges for the vibrating glass. The channel is two mirrored halves, whose backs are capped with hydrogen and face each other across a gap.", "check_against_measurements": {"summary": "Barriers for holes were compared with 18 photoemission values from three groups, mostly of simple oxides on GaN. A change of insulator within one group's values was 0.63 eV off, against 1.03 eV for predicting no change, but among the metal oxides alone it was hardly better than predicting no change. Barriers for electrons failed the same check (1.6 eV off, no better than no change), and oxynitrides, the interface's own dipole and the other properties are unchecked.", "properties": {"barrier for holes": {"bar": "missed, with an error in a change of 0.63 eV, where 0.5 was allowed and predicting no change gives 1.03", "least_change_taken_as_resolved": "0.65 eV"}}, "failed": {"barrier for electrons": "an error in a change of 1.63 eV, against a bar of 0.50 and 1.60 for predicting no change"}}, "known_limit": "Against 12 measured cases on GaN and SiC, ten of this method's conduction edges were within about 0.8 eV, as often high as low. MgO's was about 3 eV too low, and that of an oxide of Al and Ti 1.5 eV too high. So a change in the barrier for electrons between insulators was no better than predicting none.", "caveats": ["By our own rule, a cell is partly crystallised if its cations' strongest Bragg peak is over half a perfect crystal's. Glassy ones have 0.15 to 0.4 of it, and some lie between.", "The hybrid's gaps of these glasses can miss those of real films by about 2 eV either way. Silica's is 9.9 eV against a measured 8.9 (Afanas'ev and Stesmans, 2000), and MgO's barriers on GaN are 2.3 eV for holes and 0.1 for electrons, against a measured 1.2 and 2.8 (Supardan and colleagues, 2019)."], "against_photoemission": "This very pair wasn't compared. In the check's Al₂O₃ on 4H-SiC, the insulator's conduction edge over the channel's valence edge is 0.82 eV below one group's measured value, and the barrier for holes is 0.71 eV above one group's measured value. Nitrogen moves the valence edge, and this design may miss by another amount.", "quench_ps": 14.1, "partly_crystallised": false, "strongest_bragg_peak_of_the_cations": 0.333, "barriers_ev": {"electrons": 0.385, "holes": 1.587}, "r2scan_gap_at_one_k_point_ev": 2.613, "largest_force_left_ev_angstrom": 0.072, "structure_from_learned_potential": {"lattice_angstrom": [[9.228, 5.328, 0.0], [-9.228, 5.328, 0.0], [0.0, 0.0, 44.512]], "sites_fractional": [["Si", 0.0138, 0.5076, 0.6162], ["Si", 0.1713, 0.8374, 0.6147], ["Si", 0.0024, 0.0031, 0.617], ["Si", 0.173, 0.3316, 0.6191], ["Si", 0.3396, 0.6722, 0.6151], ["Si", 0.3429, 0.1694, 0.617], ["Si", 0.5056, 0.506, 0.6174], ["Si", 0.6755, 0.8388, 0.6145], ["Si", 0.5061, 0.0051, 0.6132], ["Si", 0.6774, 0.3395, 0.6155], ["Si", 0.8412, 0.6737, 0.6163], ["Si", 0.8402, 0.1726, 0.6165], ["C", 0.1743, 0.6722, 0.6007], ["C", 0.3388, 0.0028, 0.601], ["C", 0.1724, 0.1676, 0.6033], ["C", 0.3361, 0.5013, 0.603], ["C", 0.5073, 0.8378, 0.601], ["C", 0.5087, 0.3396, 0.6024], ["C", 0.6727, 0.6705, 0.602], ["C", 0.839, 0.0062, 0.6015], ["C", 0.6737, 0.1715, 0.6012], ["C", 0.8428, 0.5063, 0.6026], ["C", 0.0046, 0.839, 0.6014], ["C", 0.008, 0.3364, 0.6027], ["Si", 0.1676, 0.6671, 0.5588], ["Si", 0.3338, 0.0005, 0.5588], ["Si", 0.1675, 0.1669, 0.5601], ["Si", 0.3329, 0.4993, 0.5599], ["Si", 0.501, 0.8338, 0.5586], ["Si", 0.5014, 0.3347, 0.5597], ["Si", 0.6675, 0.6668, 0.5593], ["Si", 0.8345, 0.0014, 0.5591], ["Si", 0.6681, 0.1677, 0.5588], ["Si", 0.8348, 0.5012, 0.5595], ["Si", 0.0005, 0.8346, 0.5592], ["Si", 0.0019, 0.3338, 0.5598], ["C", 0.1667, 0.5, 0.5451], ["C", 0.3333, 0.8333, 0.5451], ["C", 0.1667, 1.0, 0.5451], ["C", 0.3333, 0.3333, 0.5451], ["C", 0.5, 0.6667, 0.5451], ["C", 0.5, 0.1667, 0.5451], ["C", 0.6667, 0.5, 0.5451], ["C", 0.8333, 0.8333, 0.5451], ["C", 0.6667, 1.0, 0.5451], ["C", 0.8333, 0.3333, 0.5451], ["C", 0.0, 0.6667, 0.5451], ["C", 0.0, 0.1667, 0.5451], ["Si", 0.1667, 0.5, 0.5025], ["Si", 0.3333, 0.8333, 0.5025], ["Si", 0.1667, 1.0, 0.5025], ["Si", 0.3333, 0.3333, 0.5025], ["Si", 0.5, 0.6667, 0.5025], ["Si", 0.5, 0.1667, 0.5025], ["Si", 0.6667, 0.5, 0.5025], ["Si", 0.8333, 0.8333, 0.5025], ["Si", 0.6667, 1.0, 0.5025], ["Si", 0.8333, 0.3333, 0.5025], ["Si", 0.0, 0.6667, 0.5025], ["Si", 0.0, 0.1667, 0.5025], ["C", 0.1667, 0.6667, 0.4884], ["C", 0.3333, 0.0, 0.4884], ["C", 0.1667, 0.1667, 0.4884], ["C", 0.3333, 0.5, 0.4884], ["C", 0.5, 0.8333, 0.4884], ["C", 0.5, 0.3333, 0.4884], ["C", 0.6667, 0.6667, 0.4884], ["C", 0.8333, 0.0, 0.4884], ["C", 0.6667, 0.1667, 0.4884], ["C", 0.8333, 0.5, 0.4884], ["C", 0.0, 0.8333, 0.4884], ["C", 0.0, 0.3333, 0.4884], ["Si", 0.1667, 0.6667, 0.446], ["Si", 0.3333, 0.0, 0.446], ["Si", 0.1667, 0.1667, 0.446], ["Si", 0.3333, 0.5, 0.446], ["Si", 0.5, 0.8333, 0.446], ["Si", 0.5, 0.3333, 0.446], ["Si", 0.6667, 0.6667, 0.446], ["Si", 0.8333, 0.0, 0.446], ["Si", 0.6667, 0.1667, 0.446], ["Si", 0.8333, 0.5, 0.446], ["Si", 0.0, 0.8333, 0.446], ["Si", 0.0, 0.3333, 0.446], ["C", 1.0, 0.5, 0.4319], ["C", 0.1667, 0.8333, 0.4319], ["C", 0.0, 0.0, 0.4319], ["C", 0.1667, 0.3333, 0.4319], ["C", 0.3333, 0.6667, 0.4319], ["C", 0.3333, 0.1667, 0.4319], ["C", 0.5, 0.5, 0.4319], ["C", 0.6667, 0.8333, 0.4319], ["C", 0.5, 1.0, 0.4319], ["C", 0.6667, 0.3333, 0.4319], ["C", 0.8333, 0.6667, 0.4319], ["C", 0.8333, 0.1667, 0.4319], ["Si", 1.0, 0.5, 0.3894], ["Si", 0.1667, 0.8333, 0.3894], ["Si", 0.0, 0.0, 0.3894], ["Si", 0.1667, 0.3333, 0.3894], ["Si", 0.3333, 0.6667, 0.3894], ["Si", 0.3333, 0.1667, 0.3894], ["Si", 0.5, 0.5, 0.3894], ["Si", 0.6667, 0.8333, 0.3894], ["Si", 0.5, 1.0, 0.3894], ["Si", 0.6667, 0.3333, 0.3894], ["Si", 0.8333, 0.6667, 0.3894], ["Si", 0.8333, 0.1667, 0.3894], ["C", 0.1667, 0.6667, 0.3752], ["C", 0.3333, 0.0, 0.3752], ["C", 0.1667, 0.1667, 0.3752], ["C", 0.3333, 0.5, 0.3752], ["C", 0.5, 0.8333, 0.3752], ["C", 0.5, 0.3333, 0.3752], ["C", 0.6667, 0.6667, 0.3752], ["C", 0.8333, 0.0, 0.3752], ["C", 0.6667, 0.1667, 0.3752], ["C", 0.8333, 0.5, 0.3752], ["C", 0.0, 0.8333, 0.3752], ["C", 0.0, 0.3333, 0.3752], ["H", 0.1667, 0.6667, 0.3512], ["H", 0.3333, 0.0, 0.3512], ["H", 0.1667, 0.1667, 0.3512], ["H", 0.3333, 0.5, 0.3512], ["H", 0.5, 0.8333, 0.3512], ["H", 0.5, 0.3333, 0.3512], ["H", 0.6667, 0.6667, 0.3512], ["H", 0.8333, 0.0, 0.3512], ["H", 0.6667, 0.1667, 0.3512], ["H", 0.8333, 0.5, 0.3512], ["H", 0.0, 0.8333, 0.3512], ["H", 0.0, 0.3333, 0.3512], ["Si", 0.9893, 0.5015, 0.0009], ["Si", 0.1627, 0.8312, 0.9991], ["Si", 0.9941, 0.9995, 0.9991], ["Si", 0.1553, 0.3278, 0.9974], ["Si", 0.3207, 0.6587, 0.001], ["Si", 0.3256, 0.1646, 0.0005], ["Si", 0.4954, 0.4982, 0.9992], ["Si", 0.6545, 0.8269, 0.9998], ["Si", 0.4946, 0.9978, 0.001], ["Si", 0.6598, 0.3379, 0.0002], ["Si", 0.8233, 0.6652, 0.0005], ["Si", 0.8278, 0.1716, 0.9987], ["C", 0.1595, 0.6659, 0.0148], ["C", 0.3282, 0.9981, 0.0139], ["C", 0.1598, 0.166, 0.0138], ["C", 0.3253, 0.4944, 0.0126], ["C", 0.4896, 0.8289, 0.0145], ["C", 0.4922, 0.3307, 0.0142], ["C", 0.66, 0.6652, 0.0148], ["C", 0.8257, 0.9997, 0.0125], ["C", 0.6603, 0.1678, 0.0133], ["C", 0.8252, 0.5007, 0.0154], ["C", 0.9956, 0.8322, 0.013], ["C", 0.9943, 0.3342, 0.0138], ["Si", 0.1655, 0.6669, 0.0568], ["Si", 0.3323, 0.9994, 0.0566], ["Si", 0.1654, 0.1672, 0.0563], ["Si", 0.3316, 0.4985, 0.0559], ["Si", 0.4981, 0.8323, 0.0568], ["Si", 0.4988, 0.333, 0.0565], ["Si", 0.6658, 0.6664, 0.0567], ["Si", 0.8323, 0.0002, 0.0557], ["Si", 0.666, 0.1671, 0.0563], ["Si", 0.832, 0.5001, 0.057], ["Si", 0.9994, 0.8331, 0.0561], ["Si", 0.9993, 0.3332, 0.0562], ["C", 0.1667, 0.5, 0.0706], ["C", 0.3333, 0.8333, 0.0706], ["C", 0.1667, 1.0, 0.0706], ["C", 0.3333, 0.3333, 0.0706], ["C", 0.5, 0.6667, 0.0706], ["C", 0.5, 0.1667, 0.0706], ["C", 0.6667, 0.5, 0.0706], ["C", 0.8333, 0.8333, 0.0706], ["C", 0.6667, 1.0, 0.0706], ["C", 0.8333, 0.3333, 0.0706], ["C", 0.0, 0.6667, 0.0706], ["C", 0.0, 0.1667, 0.0706], ["Si", 0.1667, 0.5, 0.1131], ["Si", 0.3333, 0.8333, 0.1131], ["Si", 0.1667, 1.0, 0.1131], ["Si", 0.3333, 0.3333, 0.1131], ["Si", 0.5, 0.6667, 0.1131], ["Si", 0.5, 0.1667, 0.1131], ["Si", 0.6667, 0.5, 0.1131], ["Si", 0.8333, 0.8333, 0.1131], ["Si", 0.6667, 1.0, 0.1131], ["Si", 0.8333, 0.3333, 0.1131], ["Si", 0.0, 0.6667, 0.1131], ["Si", 0.0, 0.1667, 0.1131], ["C", 0.1667, 0.6667, 0.1273], ["C", 0.3333, 0.0, 0.1273], ["C", 0.1667, 0.1667, 0.1273], ["C", 0.3333, 0.5, 0.1273], ["C", 0.5, 0.8333, 0.1273], ["C", 0.5, 0.3333, 0.1273], ["C", 0.6667, 0.6667, 0.1273], ["C", 0.8333, 0.0, 0.1273], ["C", 0.6667, 0.1667, 0.1273], ["C", 0.8333, 0.5, 0.1273], ["C", 0.0, 0.8333, 0.1273], ["C", 0.0, 0.3333, 0.1273], ["Si", 0.1667, 0.6667, 0.1697], ["Si", 0.3333, 0.0, 0.1697], ["Si", 0.1667, 0.1667, 0.1697], ["Si", 0.3333, 0.5, 0.1697], ["Si", 0.5, 0.8333, 0.1697], ["Si", 0.5, 0.3333, 0.1697], ["Si", 0.6667, 0.6667, 0.1697], ["Si", 0.8333, 0.0, 0.1697], ["Si", 0.6667, 0.1667, 0.1697], ["Si", 0.8333, 0.5, 0.1697], ["Si", 0.0, 0.8333, 0.1697], ["Si", 0.0, 0.3333, 0.1697], ["C", 1.0, 0.5, 0.1837], ["C", 0.1667, 0.8333, 0.1837], ["C", 0.0, 0.0, 0.1837], ["C", 0.1667, 0.3333, 0.1837], ["C", 0.3333, 0.6667, 0.1837], ["C", 0.3333, 0.1667, 0.1837], ["C", 0.5, 0.5, 0.1837], ["C", 0.6667, 0.8333, 0.1837], ["C", 0.5, 1.0, 0.1837], ["C", 0.6667, 0.3333, 0.1837], ["C", 0.8333, 0.6667, 0.1837], ["C", 0.8333, 0.1667, 0.1837], ["Si", 1.0, 0.5, 0.2263], ["Si", 0.1667, 0.8333, 0.2263], ["Si", 0.0, 0.0, 0.2263], ["Si", 0.1667, 0.3333, 0.2263], ["Si", 0.3333, 0.6667, 0.2263], ["Si", 0.3333, 0.1667, 0.2263], ["Si", 0.5, 0.5, 0.2263], ["Si", 0.6667, 0.8333, 0.2263], ["Si", 0.5, 1.0, 0.2263], ["Si", 0.6667, 0.3333, 0.2263], ["Si", 0.8333, 0.6667, 0.2263], ["Si", 0.8333, 0.1667, 0.2263], ["C", 0.1667, 0.6667, 0.2404], ["C", 0.3333, 0.0, 0.2404], ["C", 0.1667, 0.1667, 0.2404], ["C", 0.3333, 0.5, 0.2404], ["C", 0.5, 0.8333, 0.2404], ["C", 0.5, 0.3333, 0.2404], ["C", 0.6667, 0.6667, 0.2404], ["C", 0.8333, 0.0, 0.2404], ["C", 0.6667, 0.1667, 0.2404], ["C", 0.8333, 0.5, 0.2404], ["C", 0.0, 0.8333, 0.2404], ["C", 0.0, 0.3333, 0.2404], ["H", 0.1667, 0.6667, 0.2645], ["H", 0.3333, 0.0, 0.2645], ["H", 0.1667, 0.1667, 0.2645], ["H", 0.3333, 0.5, 0.2645], ["H", 0.5, 0.8333, 0.2645], ["H", 0.5, 0.3333, 0.2645], ["H", 0.6667, 0.6667, 0.2645], ["H", 0.8333, 0.0, 0.2645], ["H", 0.6667, 0.1667, 0.2645], ["H", 0.8333, 0.5, 0.2645], ["H", 0.0, 0.8333, 0.2645], ["H", 0.0, 0.3333, 0.2645], ["O", 0.8461, 0.185, 0.6542], ["Ta", 0.4408, 0.677, 0.7904], ["O", 0.572, 0.1963, 0.706], ["Al", 0.1641, 0.4687, 0.68], ["N", 0.5427, 0.2247, 0.8575], ["N", 0.0423, 0.4625, 0.908], ["Ta", 0.0446, 0.6894, 0.682], ["Al", 0.3427, 0.8199, 0.9448], ["N", 0.8781, 0.5135, 0.7045], ["Al", 0.5245, 0.2964, 0.7293], ["Ta", 0.045, 0.9805, 0.7284], ["N", 0.0074, 0.0102, 0.9606], ["Al", 0.9168, 0.7099, 0.8312], ["Al", 0.0474, 0.7113, 0.7691], ["N", 0.982, 0.511, 0.9626], ["O", 0.302, 0.3116, 0.8072], ["O", 0.7958, 0.2509, 0.7493], ["Al", 0.643, 0.5109, 0.9377], ["Ta", 0.9679, 0.542, 0.8779], ["Al", 0.7553, 0.8617, 0.8274], ["N", 0.3651, 0.1696, 0.6544], ["O", 0.0082, 0.4375, 0.8467], ["O", 0.3799, 0.8679, 0.8511], ["Al", 0.127, 0.4865, 0.9452], ["O", 0.0782, 0.0636, 0.9059], ["Al", 0.3556, 0.7169, 0.7193], ["O", 0.5128, 0.3775, 0.9092], ["N", 0.8154, 0.5541, 0.8555], ["O", 0.6737, 0.8454, 0.6522], ["Ta", 0.1786, 0.003, 0.9359], ["O", 0.3186, 0.9975, 0.8128], ["Al", 0.3297, 0.7145, 0.879], ["O", 0.3382, 0.0585, 0.9098], ["Al", 0.9416, 0.418, 0.7337], ["O", 0.8165, 0.6596, 0.9631], ["O", 0.1807, 0.1281, 0.7066], ["O", 0.0533, 0.8751, 0.8503], ["O", 0.706, 0.9433, 0.7583], ["O", 0.6357, 0.1183, 0.8004], ["O", 0.6099, 0.6419, 0.9121], ["O", 0.6568, 0.2082, 0.9171], ["O", 0.3391, 0.5586, 0.7019], ["O", 0.4401, 0.3698, 0.7039], ["O", 0.2919, 0.6467, 0.9633], ["O", 0.6749, 0.048, 0.8566], ["Al", 0.0778, 0.4784, 0.8007], ["Al", 0.2751, 0.0423, 0.7764], ["Al", 0.7077, 0.5844, 0.7796], ["N", 0.6837, 0.7014, 0.7062], ["Ta", 0.0799, 0.1795, 0.8062], ["N", 0.3036, 0.5182, 0.8771], ["Al", 0.4688, 0.5034, 0.8903], ["O", 0.012, 0.8039, 0.9127], ["Al", 0.5049, 0.5507, 0.6921], ["O", 0.3094, 0.1441, 0.9639], ["N", 0.8215, 0.1865, 0.9597], ["O", 0.6909, 0.3228, 0.6529], ["O", 0.3577, 0.6965, 0.6517], ["O", 0.1635, 0.8872, 0.7541], ["O", 0.5047, 0.5172, 0.6534], ["O", 0.8525, 0.6926, 0.6531], ["Al", 0.2042, 0.8467, 0.8376], ["Al", 0.5081, 0.2137, 0.8992], ["O", 0.576, 0.8071, 0.818], ["O", 0.9734, 0.9985, 0.654], ["Al", 0.8124, 0.3607, 0.9404], ["O", 0.5281, 0.8541, 0.7043], ["N", 0.4135, 0.207, 0.7614], ["O", 0.5158, 0.0079, 0.6515], ["O", 0.4955, 0.472, 0.8519], ["Al", 0.5172, 0.8503, 0.665], ["O", 0.4917, 0.9827, 0.9629], ["Al", 0.9814, 0.9029, 0.8838], ["O", 0.0671, 0.722, 0.8104], ["Al", 0.3156, 0.4344, 0.8387], ["N", 0.0282, 0.5159, 0.6547], ["N", 0.434, 0.8019, 0.9126], ["O", 0.6569, 0.4707, 0.745], ["Ta", 0.5276, 0.0625, 0.8371], ["N", 0.7481, 0.9799, 0.9191], ["O", 0.3864, 0.7454, 0.7576], ["Al", 0.8437, 0.8332, 0.6769], ["N", 0.0357, 0.5382, 0.7657], ["O", 0.8751, 0.6992, 0.7595], ["O", 0.5093, 0.4969, 0.9635], ["O", 0.829, 0.9027, 0.8651], ["N", 0.1251, 0.3189, 0.9581], ["Al", 0.2961, 0.2556, 0.6786], ["N", 0.274, 0.5542, 0.8122], ["Al", 0.7954, 0.6173, 0.7221], ["Al", 0.6285, 0.4193, 0.8438], ["O", 0.1326, 0.2702, 0.8466], ["O", 0.1514, 0.7078, 0.8704], ["O", 0.1055, 0.0677, 0.7743], ["O", 0.8244, 0.5158, 0.9178], ["Ta", 0.7858, 0.1248, 0.7775], ["O", 0.7852, 0.7274, 0.8112], ["O", 0.9564, 0.2023, 0.8927], ["Al", 0.524, 0.1708, 0.6694], ["N", 0.9963, 0.3383, 0.7019], ["O", 0.8724, 0.0301, 0.811], ["O", 0.1983, 0.7042, 0.7047], ["O", 0.6226, 0.8059, 0.9647], ["N", 0.1702, 0.8285, 0.9586], ["Al", 0.094, 0.3706, 0.8756], ["N", 0.0023, 0.2812, 0.7888], ["O", 0.5186, 0.5586, 0.7781], ["N", 0.1717, 0.3163, 0.659], ["O", 0.6694, 0.3611, 0.9634], ["N", 0.9812, 0.8103, 0.7039], ["N", 0.8862, 0.0029, 0.709], ["Al", 0.5992, 0.7918, 0.9257], ["Al", 0.7965, 0.0417, 0.8812], ["Al", 0.4554, 0.3552, 0.7852], ["O", 0.6281, 0.4276, 0.8042], ["Al", 0.973, 0.1692, 0.6807], ["O", 0.1602, 0.826, 0.6511], ["Al", 0.6955, 0.8748, 0.7212], ["Al", 0.6525, 0.0628, 0.9376], ["Ta", 0.9691, 0.1401, 0.9366], ["Al", 0.8634, 0.369, 0.6757], ["Al", 0.9663, 0.6671, 0.9422]]}, "structure_after_r2scan": {"lattice_angstrom": [[9.228, 5.328, 0.0], [-9.228, 5.328, 0.0], [0.0, 0.0, 44.512]], "sites_fractional": [["Si", 0.0132, 0.5048, 0.6162], ["Si", 0.1705, 0.8344, 0.6146], ["Si", 0.0016, 0.0006, 0.6167], ["Si", 0.1723, 0.3286, 0.6188], ["Si", 0.3395, 0.6706, 0.615], ["Si", 0.3426, 0.1667, 0.6168], ["Si", 0.5051, 0.5038, 0.6172], ["Si", 0.6752, 0.8364, 0.6144], ["Si", 0.5056, 0.0026, 0.6131], ["Si", 0.6766, 0.337, 0.6153], ["Si", 0.8403, 0.6709, 0.616], ["Si", 0.8391, 0.1699, 0.6161], ["C", 0.1738, 0.6699, 0.6007], ["C", 0.3381, 0.0001, 0.601], ["C", 0.1719, 0.1651, 0.6031], ["C", 0.3357, 0.4997, 0.603], ["C", 0.5074, 0.8361, 0.601], ["C", 0.508, 0.3378, 0.6023], ["C", 0.6722, 0.6684, 0.6019], ["C", 0.8384, 0.004, 0.6014], ["C", 0.6727, 0.1692, 0.6011], ["C", 0.8423, 0.504, 0.6026], ["C", 0.0042, 0.8367, 0.6015], ["C", 0.0073, 0.3341, 0.6026], ["Si", 0.1676, 0.6667, 0.5589], ["Si", 0.3337, 0.9999, 0.5589], ["Si", 0.1674, 0.1663, 0.56], ["Si", 0.3328, 0.499, 0.5599], ["Si", 0.5011, 0.8336, 0.5586], ["Si", 0.5015, 0.3345, 0.5597], ["Si", 0.6675, 0.6665, 0.5593], ["Si", 0.8343, 0.001, 0.5591], ["Si", 0.6679, 0.1672, 0.5588], ["Si", 0.8347, 0.5008, 0.5596], ["Si", 0.0005, 0.8343, 0.5592], ["Si", 0.0018, 0.3334, 0.5598], ["C", 0.1667, 0.5, 0.5451], ["C", 0.3333, 0.8333, 0.5451], ["C", 0.1667, 1.0, 0.5451], ["C", 0.3333, 0.3333, 0.5451], ["C", 0.5, 0.6667, 0.5451], ["C", 0.5, 0.1667, 0.5451], ["C", 0.6667, 0.5, 0.5451], ["C", 0.8333, 0.8333, 0.5451], ["C", 0.6667, 1.0, 0.5451], ["C", 0.8333, 0.3333, 0.5451], ["C", 0.0, 0.6667, 0.5451], ["C", 0.0, 0.1667, 0.5451], ["Si", 0.1667, 0.5, 0.5025], ["Si", 0.3333, 0.8333, 0.5025], ["Si", 0.1667, 1.0, 0.5025], ["Si", 0.3333, 0.3333, 0.5025], ["Si", 0.5, 0.6667, 0.5025], ["Si", 0.5, 0.1667, 0.5025], ["Si", 0.6667, 0.5, 0.5025], ["Si", 0.8333, 0.8333, 0.5025], ["Si", 0.6667, 1.0, 0.5025], ["Si", 0.8333, 0.3333, 0.5025], ["Si", 0.0, 0.6667, 0.5025], ["Si", 0.0, 0.1667, 0.5025], ["C", 0.1667, 0.6667, 0.4884], ["C", 0.3333, 0.0, 0.4884], ["C", 0.1667, 0.1667, 0.4884], ["C", 0.3333, 0.5, 0.4884], ["C", 0.5, 0.8333, 0.4884], ["C", 0.5, 0.3333, 0.4884], ["C", 0.6667, 0.6667, 0.4884], ["C", 0.8333, 0.0, 0.4884], ["C", 0.6667, 0.1667, 0.4884], ["C", 0.8333, 0.5, 0.4884], ["C", 0.0, 0.8333, 0.4884], ["C", 0.0, 0.3333, 0.4884], ["Si", 0.1667, 0.6667, 0.446], ["Si", 0.3333, 0.0, 0.446], ["Si", 0.1667, 0.1667, 0.446], ["Si", 0.3333, 0.5, 0.446], ["Si", 0.5, 0.8333, 0.446], ["Si", 0.5, 0.3333, 0.446], ["Si", 0.6667, 0.6667, 0.446], ["Si", 0.8333, 0.0, 0.446], ["Si", 0.6667, 0.1667, 0.446], ["Si", 0.8333, 0.5, 0.446], ["Si", 0.0, 0.8333, 0.446], ["Si", 0.0, 0.3333, 0.446], ["C", 1.0, 0.5, 0.4319], ["C", 0.1667, 0.8333, 0.4319], ["C", 0.0, 0.0, 0.4319], ["C", 0.1667, 0.3333, 0.4319], ["C", 0.3333, 0.6667, 0.4319], ["C", 0.3333, 0.1667, 0.4319], ["C", 0.5, 0.5, 0.4319], ["C", 0.6667, 0.8333, 0.4319], ["C", 0.5, 1.0, 0.4319], ["C", 0.6667, 0.3333, 0.4319], ["C", 0.8333, 0.6667, 0.4319], ["C", 0.8333, 0.1667, 0.4319], ["Si", 1.0, 0.5, 0.3894], ["Si", 0.1667, 0.8333, 0.3894], ["Si", 0.0, 0.0, 0.3894], ["Si", 0.1667, 0.3333, 0.3894], ["Si", 0.3333, 0.6667, 0.3894], ["Si", 0.3333, 0.1667, 0.3894], ["Si", 0.5, 0.5, 0.3894], ["Si", 0.6667, 0.8333, 0.3894], ["Si", 0.5, 1.0, 0.3894], ["Si", 0.6667, 0.3333, 0.3894], ["Si", 0.8333, 0.6667, 0.3894], ["Si", 0.8333, 0.1667, 0.3894], ["C", 0.1667, 0.6667, 0.3752], ["C", 0.3333, 0.0, 0.3752], ["C", 0.1667, 0.1667, 0.3752], ["C", 0.3333, 0.5, 0.3752], ["C", 0.5, 0.8333, 0.3752], ["C", 0.5, 0.3333, 0.3752], ["C", 0.6667, 0.6667, 0.3752], ["C", 0.8333, 0.0, 0.3752], ["C", 0.6667, 0.1667, 0.3752], ["C", 0.8333, 0.5, 0.3752], ["C", 0.0, 0.8333, 0.3752], ["C", 0.0, 0.3333, 0.3752], ["H", 0.1667, 0.6667, 0.3512], ["H", 0.3333, 0.0, 0.3512], ["H", 0.1667, 0.1667, 0.3512], ["H", 0.3333, 0.5, 0.3512], ["H", 0.5, 0.8333, 0.3512], ["H", 0.5, 0.3333, 0.3512], ["H", 0.6667, 0.6667, 0.3512], ["H", 0.8333, 0.0, 0.3512], ["H", 0.6667, 0.1667, 0.3512], ["H", 0.8333, 0.5, 0.3512], ["H", 0.0, 0.8333, 0.3512], ["H", 0.0, 0.3333, 0.3512], ["Si", 0.9902, 0.5002, 0.001], ["Si", 0.1638, 0.8302, 0.9992], ["Si", 0.9949, 0.9984, 0.9991], ["Si", 0.1565, 0.3267, 0.9977], ["Si", 0.3219, 0.6578, 0.0011], ["Si", 0.3264, 0.1633, 0.0005], ["Si", 0.4963, 0.4971, 0.999], ["Si", 0.6547, 0.8251, 0.9999], ["Si", 0.4955, 0.9966, 0.001], ["Si", 0.6604, 0.3362, 0.0001], ["Si", 0.8238, 0.6639, 0.0004], ["Si", 0.8284, 0.17, 0.9989], ["C", 0.1605, 0.6648, 0.0148], ["C", 0.3293, 0.9973, 0.0138], ["C", 0.1608, 0.1647, 0.0138], ["C", 0.3268, 0.4939, 0.0126], ["C", 0.4905, 0.8282, 0.0144], ["C", 0.4929, 0.3296, 0.014], ["C", 0.6607, 0.6641, 0.0147], ["C", 0.8261, 0.9981, 0.0124], ["C", 0.6608, 0.1666, 0.0132], ["C", 0.8257, 0.4994, 0.0153], ["C", 0.9959, 0.831, 0.0127], ["C", 0.9951, 0.3332, 0.0139], ["Si", 0.1656, 0.6667, 0.0568], ["Si", 0.3325, 0.9991, 0.0565], ["Si", 0.1655, 0.1669, 0.0562], ["Si", 0.3319, 0.4983, 0.0559], ["Si", 0.498, 0.832, 0.0567], ["Si", 0.4989, 0.3327, 0.0564], ["Si", 0.6658, 0.666, 0.0566], ["Si", 0.8323, 0.9997, 0.0557], ["Si", 0.6659, 0.1669, 0.0563], ["Si", 0.8319, 0.4999, 0.0569], ["Si", 0.9994, 0.8328, 0.056], ["Si", 0.9994, 0.3331, 0.0562], ["C", 0.1667, 0.5, 0.0706], ["C", 0.3333, 0.8333, 0.0706], ["C", 0.1667, 1.0, 0.0706], ["C", 0.3333, 0.3333, 0.0706], ["C", 0.5, 0.6667, 0.0706], ["C", 0.5, 0.1667, 0.0706], ["C", 0.6667, 0.5, 0.0706], ["C", 0.8333, 0.8333, 0.0706], ["C", 0.6667, 1.0, 0.0706], ["C", 0.8333, 0.3333, 0.0706], ["C", 0.0, 0.6667, 0.0706], ["C", 0.0, 0.1667, 0.0706], ["Si", 0.1667, 0.5, 0.1131], ["Si", 0.3333, 0.8333, 0.1131], ["Si", 0.1667, 1.0, 0.1131], ["Si", 0.3333, 0.3333, 0.1131], ["Si", 0.5, 0.6667, 0.1131], ["Si", 0.5, 0.1667, 0.1131], ["Si", 0.6667, 0.5, 0.1131], ["Si", 0.8333, 0.8333, 0.1131], ["Si", 0.6667, 1.0, 0.1131], ["Si", 0.8333, 0.3333, 0.1131], ["Si", 0.0, 0.6667, 0.1131], ["Si", 0.0, 0.1667, 0.1131], ["C", 0.1667, 0.6667, 0.1273], ["C", 0.3333, 0.0, 0.1273], ["C", 0.1667, 0.1667, 0.1273], ["C", 0.3333, 0.5, 0.1273], ["C", 0.5, 0.8333, 0.1273], ["C", 0.5, 0.3333, 0.1273], ["C", 0.6667, 0.6667, 0.1273], ["C", 0.8333, 0.0, 0.1273], ["C", 0.6667, 0.1667, 0.1273], ["C", 0.8333, 0.5, 0.1273], ["C", 0.0, 0.8333, 0.1273], ["C", 0.0, 0.3333, 0.1273], ["Si", 0.1667, 0.6667, 0.1697], ["Si", 0.3333, 0.0, 0.1697], ["Si", 0.1667, 0.1667, 0.1697], ["Si", 0.3333, 0.5, 0.1697], ["Si", 0.5, 0.8333, 0.1697], ["Si", 0.5, 0.3333, 0.1697], ["Si", 0.6667, 0.6667, 0.1697], ["Si", 0.8333, 0.0, 0.1697], ["Si", 0.6667, 0.1667, 0.1697], ["Si", 0.8333, 0.5, 0.1697], ["Si", 0.0, 0.8333, 0.1697], ["Si", 0.0, 0.3333, 0.1697], ["C", 1.0, 0.5, 0.1837], ["C", 0.1667, 0.8333, 0.1837], ["C", 0.0, 0.0, 0.1837], ["C", 0.1667, 0.3333, 0.1837], ["C", 0.3333, 0.6667, 0.1837], ["C", 0.3333, 0.1667, 0.1837], ["C", 0.5, 0.5, 0.1837], ["C", 0.6667, 0.8333, 0.1837], ["C", 0.5, 1.0, 0.1837], ["C", 0.6667, 0.3333, 0.1837], ["C", 0.8333, 0.6667, 0.1837], ["C", 0.8333, 0.1667, 0.1837], ["Si", 1.0, 0.5, 0.2263], ["Si", 0.1667, 0.8333, 0.2263], ["Si", 0.0, 0.0, 0.2263], ["Si", 0.1667, 0.3333, 0.2263], ["Si", 0.3333, 0.6667, 0.2263], ["Si", 0.3333, 0.1667, 0.2263], ["Si", 0.5, 0.5, 0.2263], ["Si", 0.6667, 0.8333, 0.2263], ["Si", 0.5, 1.0, 0.2263], ["Si", 0.6667, 0.3333, 0.2263], ["Si", 0.8333, 0.6667, 0.2263], ["Si", 0.8333, 0.1667, 0.2263], ["C", 0.1667, 0.6667, 0.2404], ["C", 0.3333, 0.0, 0.2404], ["C", 0.1667, 0.1667, 0.2404], ["C", 0.3333, 0.5, 0.2404], ["C", 0.5, 0.8333, 0.2404], ["C", 0.5, 0.3333, 0.2404], ["C", 0.6667, 0.6667, 0.2404], ["C", 0.8333, 0.0, 0.2404], ["C", 0.6667, 0.1667, 0.2404], ["C", 0.8333, 0.5, 0.2404], ["C", 0.0, 0.8333, 0.2404], ["C", 0.0, 0.3333, 0.2404], ["H", 0.1667, 0.6667, 0.2645], ["H", 0.3333, 0.0, 0.2645], ["H", 0.1667, 0.1667, 0.2645], ["H", 0.3333, 0.5, 0.2645], ["H", 0.5, 0.8333, 0.2645], ["H", 0.5, 0.3333, 0.2645], ["H", 0.6667, 0.6667, 0.2645], ["H", 0.8333, 0.0, 0.2645], ["H", 0.6667, 0.1667, 0.2645], ["H", 0.8333, 0.5, 0.2645], ["H", 0.0, 0.8333, 0.2645], ["H", 0.0, 0.3333, 0.2645], ["O", 0.8449, 0.1806, 0.6539], ["Ta", 0.4414, 0.6677, 0.7904], ["O", 0.5719, 0.1911, 0.7056], ["Al", 0.1606, 0.4581, 0.68], ["N", 0.5435, 0.2158, 0.8575], ["N", 0.0383, 0.4497, 0.9083], ["Ta", 0.0458, 0.6846, 0.682], ["Al", 0.3435, 0.8171, 0.9446], ["N", 0.8785, 0.5066, 0.7044], ["Al", 0.5219, 0.2885, 0.7289], ["Ta", 0.0432, 0.9732, 0.7281], ["N", 0.0088, 0.0088, 0.9601], ["Al", 0.9184, 0.7007, 0.831], ["Al", 0.0469, 0.7006, 0.7689], ["N", 0.983, 0.5088, 0.9625], ["O", 0.3011, 0.2992, 0.8073], ["O", 0.7966, 0.2386, 0.7492], ["Al", 0.6441, 0.5053, 0.938], ["Ta", 0.9672, 0.5337, 0.8783], ["Al", 0.7542, 0.8497, 0.8278], ["N", 0.3647, 0.165, 0.6541], ["O", 0.0074, 0.4274, 0.8473], ["O", 0.3791, 0.8584, 0.8507], ["Al", 0.1269, 0.4824, 0.9454], ["O", 0.0813, 0.0566, 0.9053], ["Al", 0.355, 0.7104, 0.7193], ["O", 0.5145, 0.3713, 0.9091], ["N", 0.8165, 0.5421, 0.8549], ["O", 0.6738, 0.842, 0.6522], ["Ta", 0.1811, 0.0004, 0.9358], ["O", 0.3176, 0.9892, 0.8126], ["Al", 0.3304, 0.7061, 0.8791], ["O", 0.3412, 0.0527, 0.9099], ["Al", 0.9396, 0.4078, 0.7333], ["O", 0.8173, 0.6569, 0.9629], ["O", 0.1789, 0.1196, 0.7062], ["O", 0.0535, 0.8666, 0.8502], ["O", 0.7061, 0.9319, 0.7586], ["O", 0.6363, 0.1098, 0.8005], ["O", 0.6105, 0.6365, 0.9118], ["O", 0.6605, 0.2045, 0.9168], ["O", 0.3358, 0.5516, 0.7017], ["O", 0.4372, 0.3628, 0.7037], ["O", 0.2917, 0.644, 0.9633], ["O", 0.675, 0.0389, 0.8567], ["Al", 0.0785, 0.4663, 0.8], ["Al", 0.2732, 0.0326, 0.7762], ["Al", 0.7063, 0.5733, 0.7796], ["N", 0.6826, 0.6933, 0.7063], ["Ta", 0.0786, 0.1672, 0.8071], ["N", 0.3042, 0.5104, 0.8769], ["Al", 0.4691, 0.4964, 0.8904], ["O", 0.0131, 0.7973, 0.9125], ["Al", 0.5028, 0.5438, 0.6919], ["O", 0.3091, 0.1417, 0.9638], ["N", 0.8228, 0.183, 0.9598], ["O", 0.6905, 0.3192, 0.6527], ["O", 0.3588, 0.6959, 0.6515], ["O", 0.1611, 0.8772, 0.754], ["O", 0.5034, 0.5129, 0.6533], ["O", 0.8512, 0.6878, 0.6529], ["Al", 0.2049, 0.8383, 0.8374], ["Al", 0.5105, 0.2079, 0.8994], ["O", 0.575, 0.795, 0.8188], ["O", 0.9722, 0.9943, 0.6538], ["Al", 0.8152, 0.3574, 0.9404], ["O", 0.5282, 0.8471, 0.7043], ["N", 0.4107, 0.1965, 0.7607], ["O", 0.5166, 0.0049, 0.6515], ["O", 0.4954, 0.4624, 0.8519], ["Al", 0.5177, 0.8473, 0.6649], ["O", 0.493, 0.98, 0.9627], ["Al", 0.9826, 0.8955, 0.8838], ["O", 0.0685, 0.7143, 0.8101], ["Al", 0.3161, 0.4248, 0.8386], ["N", 0.0284, 0.5099, 0.6548], ["N", 0.434, 0.7957, 0.9126], ["O", 0.6546, 0.461, 0.7448], ["Ta", 0.528, 0.0539, 0.837], ["N", 0.7479, 0.974, 0.9193], ["O", 0.3856, 0.7347, 0.7576], ["Al", 0.8427, 0.8267, 0.6765], ["N", 0.0357, 0.5272, 0.7653], ["O", 0.8736, 0.6867, 0.7597], ["O", 0.51, 0.4937, 0.9633], ["O", 0.8288, 0.8929, 0.8654], ["N", 0.1251, 0.3155, 0.9583], ["Al", 0.2939, 0.2489, 0.6782], ["N", 0.2742, 0.5425, 0.8115], ["Al", 0.7941, 0.6082, 0.7221], ["Al", 0.6278, 0.4095, 0.8436], ["O", 0.1338, 0.2623, 0.8467], ["O", 0.1516, 0.6984, 0.8705], ["O", 0.1046, 0.0591, 0.774], ["O", 0.8258, 0.5117, 0.9177], ["Ta", 0.7865, 0.1148, 0.7778], ["O", 0.7841, 0.7155, 0.8114], ["O", 0.9578, 0.192, 0.8921], ["Al", 0.5238, 0.167, 0.6691], ["N", 0.9942, 0.3285, 0.7017], ["O", 0.8722, 0.0172, 0.8109], ["O", 0.1996, 0.7037, 0.7051], ["O", 0.6222, 0.8023, 0.9648], ["N", 0.1707, 0.8258, 0.9586], ["Al", 0.0947, 0.3628, 0.8758], ["N", 0.0014, 0.2691, 0.7894], ["O", 0.5168, 0.5477, 0.7782], ["N", 0.1696, 0.3085, 0.6587], ["O", 0.6708, 0.3582, 0.9631], ["N", 0.9782, 0.8021, 0.7039], ["N", 0.8844, 0.9949, 0.7087], ["Al", 0.5985, 0.7852, 0.926], ["Al", 0.7963, 0.0326, 0.8813], ["Al", 0.4536, 0.3431, 0.785], ["O", 0.6263, 0.4156, 0.8039], ["Al", 0.9707, 0.1603, 0.68], ["O", 0.1588, 0.8209, 0.6511], ["Al", 0.6944, 0.866, 0.7214], ["Al", 0.6546, 0.0593, 0.9378], ["Ta", 0.9688, 0.137, 0.9366], ["Al", 0.8628, 0.3619, 0.6755], ["Al", 0.9675, 0.6638, 0.9425]]}, "definitions": "The barrier for holes is the channel's valence edge less the insulator's, and that for electrons is the insulator's conduction edge less the channel's. By our own rule, the glass's valence edge passes over one filled level for every 20 anions, which in oxides usually puts it 0.2 to 0.7 eV under the highest, and with nitrogen can put it further. Its conduction edge passes over up to as many empty levels that are spread over fewer than ten atoms.", "run_times": ["r²SCAN and HSE06 on the channel's crystal (8 atoms): 8 s on 16 vCPUs (Intel Xeon).", "melt, quench and vibrations of the glass with PET-MAD, 6 runs (124 atoms): 1,447 to 2,969 s each on 4 vCPUs (AMD EPYC, Intel Xeon).", "r²SCAN relaxation of the glass in the DFT code, 6 runs (124 atoms): 141 to 266 s each on 16 vCPUs (AMD EPYC, Intel Xeon).", "levels of the glass in the DFT code, once with HSE06 and twice with dielectric-dependent PBE0, 6 runs (124 atoms): 169 to 271 s each on 16 vCPUs (AMD EPYC).", "melt and quench of the insulator on the channel with PET-MAD, 10 runs (290 atoms): 763 to 2,553 s each on 16 vCPUs (AMD EPYC, Intel Xeon).", "r²SCAN relaxation of the stack in the DFT code, 10 runs (386 atoms): 167 to 504 s each on 16 vCPUs (AMD EPYC, Intel Xeon)."]}